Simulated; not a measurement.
{"formula": "Co13Ir2", "space_group": "P-1", "property": "magnetic ground state among collinear orders", "method": {"name": "r²SCAN", "program": "dft", "known_error": "On metals of V to Ni other than oxides and halides in our tests, it told rightly whether a magnet has a net moment or is an antiferromagnet in 82 of 96, made strong magnets' net moments 14% too large on average, and gave moments to 13 of 22 that have no magnetic order. Its competing phases and elements may have used one too. Put on one zero, their energies agreed within 0.13 meV per atom in nine of ten, but about one magnetic run in fifty ended in another state."}, "notes": ["The moments are spins alone, and a site's is that within a sphere whose radius is about 0.4 of its atom's shortest bond.", "A label such as Co1 counts that element's sites, in the structure's order.", "The values with spin–orbit coupling rest on a further run, with no atom moved and the spins started along c. All the others leave it out.", "Moments that are too large can reverse the polarisation's sign, as they do in iron.", "r²SCAN puts the magnetic metals Cr, Fe and Co too low in energy beside many of their compounds, so one that has been made can seem unstable, most of all where that element is among its competing phases.", "In our tests r²SCAN made most magnetic metals' net moments too large, a few by over half. A weak moment can be several times too large, and even a large one may not be real.", "The magnetic orders were compared without spin–orbit coupling, which is strong on Ir, and can change which is lowest."], "caution": "Some of these results are doubtful; see the notes after them.", "structure": {"cell": {"a": 4.383, "b": 5.679, "c": 7.57, "alpha": 72.52, "beta": 73.49, "gamma": 82.7}, "sites": [["Co", "1a", 0, 0, 0], ["Co", "2i", 0.0691, 0.3967, 0.7422], ["Co", "2i", 0.2016, 0.2054, 0.1926], ["Co", "2i", 0.2675, 0.6003, 0.9352], ["Co", "2i", 0.3328, 0.9974, 0.6749], ["Co", "2i", 0.4054, 0.4002, 0.3922], ["Co", "2i", 0.4683, 0.8003, 0.1278], ["Ir", "2i", 0.1371, 0.7946, 0.4647]], "relaxed_in": "r²SCAN", "starting_structure": "a calculated one from the Alexandria database"}, "values": {"magnetic_order": "ferromagnetic", "kind_of_order_is_decided_in_this_method": true, "net_moment_μB_per_formula_unit": 26.26, "magnetisation_T": 1.78, "site_moments_μB": {"Co1": 1.99, "Co2": 2.01, "Co3": 1.99, "Co4": 1.99, "Co5": 2.01, "Co6": 2.02, "Co7": 2.0, "Ir": 0.78}, "spin_polarisation_at_fermi_level_percent": -60, "with_spin_orbit": {"sizes_of_spin_moments_μB": {"Co": 2.0, "Ir": 0.74}, "net_spin_moment_μB_per_formula_unit": 26.15}, "without_it_on_the_same_k_points": {"sizes_of_spin_moments_μB": {"Co": 2.01, "Ir": 0.78}, "net_spin_moment_μB_per_formula_unit": 26.29}, "list_of_orders": [{"order": "parallel spins", "energy_meV_per_magnetic_atom": 0}, {"order": "spins opposed in none of the Co3–Co7 pairs at 2.45 Å, none of the Co2–Co4 pairs at 2.47 Å, none of the Co1–Co5 pairs at 2.48 Å, none of the Co1–Co2 pairs at 2.48 Å, none of the Co4–Co6 pairs at 2.49 Å and all of the Co6–Co6 pairs at 2.60 Å (0.1 μB on Ir)", "energy_meV_per_magnetic_atom": 61}, {"order": "spins opposed in none of the Co3–Co7 pairs at 2.45 Å, none of the Co2–Co4 pairs at 2.47 Å, all of the Co1–Co5 pairs at 2.48 Å, all of the Co1–Co2 pairs at 2.48 Å, none of the Co4–Co6 pairs at 2.49 Å and none of the Co6–Co6 pairs at 2.60 Å", "energy_meV_per_magnetic_atom": 86}, {"order": "spins opposed in all of the Co3–Co7 pairs at 2.45 Å, none of the Co2–Co4 pairs at 2.47 Å, none of the Co1–Co5 pairs at 2.48 Å, none of the Co1–Co2 pairs at 2.48 Å, none of the Co4–Co6 pairs at 2.49 Å and none of the Co6–Co6 pairs at 2.60 Å", "energy_meV_per_magnetic_atom": 146}]}, "ground_state": {"method": "r²SCAN", "program": "dft", "energy_above_hull_meV_per_atom": 21}, "notes_on_the_results": {"notes": ["By their coarse meshes of k-points, the list's energies can be several meV off.", "The polarisation is averaged over about 0.1 eV, and is negative since it favours the minority spin.", "This is the lowest state found from 49 collinear starts. The list's distances and energies, per Co, are from rougher runs with fewer k-points, on the structure relaxed from parallel spins. With the two compared states relaxed and with the full k-points, the best other state lies 55 meV per Co higher. The list leaves out further states, from +107 up."]}}